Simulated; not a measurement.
{"formula": "ScRe2O6", "space_group": "P2_1/c", "property": "Bader charges", "method": {"name": "r²SCAN, with Bader's analysis of the density", "program": "our DFT code", "known_error": "In our tests on over 100 crystals, our DFT code's and VASP's mean charges of an element differed by 0.01 e in the median, and by about 0.3 e at most, in perchlorates, where our DFT code's match a calculation with all the electrons."}, "notes": ["Sites are numbered by element in the order of the structure's list, and are given only where an element's atoms differ by 0.05 e or more.", "A Bader charge is not an oxidation state: in a salt it's usually smaller, and in an alloy it also counts how the atoms share the space.", "Our own script averages the atoms' charges, and gives any maximum of the density on a bond between two like atoms of a non-metal or metalloid to those atoms.", "Electrons between the atoms, as in an electride, count as an atom's unless the density has a maximum there.", "The values leave out spin–orbit coupling."], "values": {"mean_charges_e": {"Sc": 2.14, "Re": 2.36, "O": -1.14}, "charges_of_unlike_sites_e": {"O1": -1.21, "O2": -1.15, "O3": -1.07}, "mean_basin_volumes_Å3": {"Sc": 8.6, "Re": 10.2, "O": 11.9}}, "structure": {"cell": {"a": 7.485, "b": 4.815, "c": 5.613, "beta": 97.89}, "sites": [["Sc", "2a", 0, 0, 0], ["Re", "4e", 0.3509, 0.0093, 0.3722], ["O", "4e", 0.1185, 0.6753, 0.8261], ["O", "4e", 0.2536, 0.2175, 0.0793], ["O", "4e", 0.4299, 0.7328, 0.1579]], "relaxed_in": "r²SCAN", "starting_structure": "a calculated one from the Materials Project"}, "ground_state": {"method": "r²SCAN", "program": "our DFT code", "energy_above_hull_meV_per_atom": 4, "magnetic_order": "none"}, "run_times": {"this_property": ["Our DFT code, r²SCAN single point with Bader charges (18 atoms, 450 k-points): 17 s on 16 vCPUs (AMD EPYC)."]}}